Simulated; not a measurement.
{"formula": "Ti3NbO8", "space_group": "C2/m", "property": "infrared spectrum", "method": {"name": "r²SCAN+U (U = 1.4 eV on Ti), from the harmonic vibrations at Γ and the Born charges, with those charges from Berry phases, and with the electronic permittivity in HSE06", "program": "dft", "known_error": "In our tests of r²SCAN on 200 measured infrared and Raman lines of 41 crystals, half of the frequencies were within 1.6% and nine in ten within 7%, soft ones worst, but no intensity was compared with a measurement; none of those tests was on a magnet."}, "notes": ["In our tests HSE06's electronic permittivity was 5% below the measured one in MnO, and 7 to 25% below PBEsol+U's in four oxides.", "By symmetry, the optical modes are 19Ag + 14Bg, seen in Raman spectra alone; and 15Au + 21Bu, seen in infrared spectra alone.", "Only a few kinds of bond are examined in naming a mode's motion, so it may also stretch others.", "The magnetic order has less symmetry than the atoms, and the modes are averaged over its domains, so any splitting that it causes is left out.", "The lines are at their harmonic, transverse frequencies, and a negative one is imaginary. Stability away from Γ wasn't calculated. Intensities are areas, averaged over directions and for a mole of the formula as it's written. A relative one has the largest as 100, and is null where symmetry forbids the line. Brackets give the direction of the field that is absorbed. Only the main shares of the kinetic energy are given.", "The remaining notes are on the crystal's structure and ground state.", "r²SCAN+U can choose the wrong magnetic order, or give one to a crystal that really has none.", "A U can give moments to a compound with one d electron that really has none, as it does the metal SrVO₃, and VO₂, whose ions really pair."], "caution": "Some of these results are doubtful; see the notes after them.", "structure": {"cell": {"a": 18.656, "b": 6.01, "c": 4.665, "beta": 90.37}, "sites": [["Ti", "4e", 0.25, 0.25, 0], ["Ti", "4g", 0, 0.2426, 0], ["Ti", "4i", 0.1262, 0, 0.5067], ["Nb", "4i", 0.3761, 0, 0.5051], ["O", "4i", 0.0479, 0, 0.1942], ["O", "4i", 0.2009, 0, 0.8111], ["O", "4i", 0.2977, 0, 0.1961], ["O", "4i", 0.4514, 0, 0.8051], ["O", "8j", 0.0744, 0.2593, 0.705], ["O", "8j", 0.1758, 0.2581, 0.2982]], "relaxed_in": "r²SCAN+U (U = 1.4 eV on Ti)", "starting_structure": "a calculated one from the Alexandria database"}, "values": {"infrared_active_lines": 36, "strongest_line_cm-1": 126, "its_intensity_km_per_mol": 3651, "total_intensity_km_per_mol": 25391, "highest_polar_longitudinal_frequency_cm-1": 824, "lines": [{"frequency_cm-1": -5, "symmetry": "Au (∥ b)", "relative_intensity": 18, "raman_active": false, "kinetic_energy": "Ti 92%"}, {"frequency_cm-1": 88, "symmetry": "Au (∥ b)", "relative_intensity": 13, "raman_active": false, "kinetic_energy": "Ti 92%"}, {"frequency_cm-1": 94, "symmetry": "Bg", "relative_intensity": null, "raman_active": true, "kinetic_energy": "Ti 84%"}, {"frequency_cm-1": 100, "symmetry": "Au (∥ b)", "relative_intensity": 49, "raman_active": false, "kinetic_energy": "Ti 86%"}, {"frequency_cm-1": 100, "symmetry": "Bu (⊥ b)", "relative_intensity": 71, "raman_active": false, "kinetic_energy": "Nb 41%, Ti 39%, O 20%"}, {"frequency_cm-1": 117, "symmetry": "Bg", "relative_intensity": null, "raman_active": true, "kinetic_energy": "Nb 52%, Ti 41%"}, {"frequency_cm-1": 126, "symmetry": "Bu (⊥ b)", "relative_intensity": 100, "raman_active": false, "kinetic_energy": "O 53%, Nb 40%"}, {"frequency_cm-1": 139, "symmetry": "Au (∥ b)", "relative_intensity": 41, "raman_active": false, "kinetic_energy": "Ti 57%, Nb 28%"}, {"frequency_cm-1": 141, "symmetry": "Ag", "relative_intensity": null, "raman_active": true, "kinetic_energy": "O 96%"}, {"frequency_cm-1": 158, "symmetry": "Ag", "relative_intensity": null, "raman_active": true, "kinetic_energy": "Nb 53%, Ti 36%"}, {"frequency_cm-1": 174, "symmetry": "Bg", "relative_intensity": null, "raman_active": true, "kinetic_energy": "Ti 82%, O 18%"}, {"frequency_cm-1": 178, "symmetry": "Ag", "relative_intensity": null, "raman_active": true, "kinetic_energy": "Nb 68%, Ti 21%"}, {"frequency_cm-1": 180, "symmetry": "Ag", "relative_intensity": null, "raman_active": true, "kinetic_energy": "O 70%, Ti 25%"}, {"frequency_cm-1": 185, "symmetry": "Bu (⊥ b)", "relative_intensity": 32, "raman_active": false, "kinetic_energy": "Ti 63%, O 29%"}, {"frequency_cm-1": 196, "symmetry": "Bu (⊥ b)", "relative_intensity": 3, "raman_active": false, "kinetic_energy": "O 65%, Ti 30%"}, {"frequency_cm-1": 203, "symmetry": "Au (∥ b)", "relative_intensity": 0, "raman_active": false, "kinetic_energy": "O 92%"}, {"frequency_cm-1": 219, "symmetry": "Bg", "relative_intensity": null, "raman_active": true, "kinetic_energy": "O 98%"}, {"frequency_cm-1": 236, "symmetry": "Bu (⊥ b)", "relative_intensity": 81, "raman_active": false, "kinetic_energy": "O 58%, Ti 39%"}, {"frequency_cm-1": 251, "symmetry": "Ag", "relative_intensity": null, "raman_active": true, "kinetic_energy": "Ti 51%, Nb 27%, O 22%"}, {"frequency_cm-1": 257, "symmetry": "Au (∥ b)", "relative_intensity": 52, "raman_active": false, "kinetic_energy": "O 75%, Ti 22%"}, {"frequency_cm-1": 263, "symmetry": "Au (∥ b)", "relative_intensity": 47, "raman_active": false, "kinetic_energy": "O 74%, Ti 23%"}, {"frequency_cm-1": 266, "symmetry": "Bg", "relative_intensity": null, "raman_active": true, "kinetic_energy": "O 99%"}, {"frequency_cm-1": 275, "symmetry": "Bu (⊥ b)", "relative_intensity": 4, "raman_active": false, "kinetic_energy": "Ti 54%, O 45%"}, {"frequency_cm-1": 284, "symmetry": "Ag", "relative_intensity": null, "raman_active": true, "kinetic_energy": "O 82%"}, {"frequency_cm-1": 290, "symmetry": "Ag", "relative_intensity": null, "raman_active": true, "kinetic_energy": "O 42%, Ti 36%, Nb 22%"}, {"frequency_cm-1": 291, "symmetry": "Bu (⊥ b)", "relative_intensity": 11, "raman_active": false, "kinetic_energy": "O 83%, Ti 17%"}, {"frequency_cm-1": 303, "symmetry": "Au (∥ b)", "relative_intensity": 0, "raman_active": false, "kinetic_energy": "O 98%", "motion": "stretches Ti–O"}, {"frequency_cm-1": 313, "symmetry": "Bu (⊥ b)", "relative_intensity": 0, "raman_active": false, "kinetic_energy": "Ti 68%, O 32%"}, {"frequency_cm-1": 318, "symmetry": "Bu (⊥ b)", "relative_intensity": 0, "raman_active": false, "kinetic_energy": "O 97%"}, {"frequency_cm-1": 319, "symmetry": "Ag", "relative_intensity": null, "raman_active": true, "kinetic_energy": "O 99%"}, {"frequency_cm-1": 337, "symmetry": "Au (∥ b)", "relative_intensity": 7, "raman_active": false, "kinetic_energy": "Ti 43%, O 39%, Nb 18%"}, {"frequency_cm-1": 343, "symmetry": "Bg", "relative_intensity": null, "raman_active": true, "kinetic_energy": "Ti 49%, O 38%"}, {"frequency_cm-1": 351, "symmetry": "Bu (⊥ b)", "relative_intensity": 9, "raman_active": false, "kinetic_energy": "O 42%, Ti 41%, Nb 17%"}, {"frequency_cm-1": 364, "symmetry": "Bu (⊥ b)", "relative_intensity": 7, "raman_active": false, "kinetic_energy": "Ti 55%, O 33%"}, {"frequency_cm-1": 381, "symmetry": "Bg", "relative_intensity": null, "raman_active": true, "kinetic_energy": "O 82%", "motion": "stretches Ti–O"}, {"frequency_cm-1": 382, "symmetry": "Ag", "relative_intensity": null, "raman_active": true, "kinetic_energy": "O 93%"}, {"frequency_cm-1": 389, "symmetry": "Bu (⊥ b)", "relative_intensity": 0, "raman_active": false, "kinetic_energy": "O 83%, Ti 17%"}, {"frequency_cm-1": 407, "symmetry": "Au (∥ b)", "relative_intensity": 0, "raman_active": false, "kinetic_energy": "O 76%, Ti 21%", "motion": "stretches Ti–O"}, {"frequency_cm-1": 410, "symmetry": "Bg", "relative_intensity": null, "raman_active": true, "kinetic_energy": "O 71%, Ti 20%", "motion": "stretches Ti–O"}, {"frequency_cm-1": 419, "symmetry": "Ag", "relative_intensity": null, "raman_active": true, "kinetic_energy": "O 86%"}, {"frequency_cm-1": 421, "symmetry": "Au (∥ b)", "relative_intensity": 8, "raman_active": false, "kinetic_energy": "O 87%", "motion": "stretches Ti–O"}, {"frequency_cm-1": 427, "symmetry": "Ag", "relative_intensity": null, "raman_active": true, "kinetic_energy": "O 97%"}, {"frequency_cm-1": 430, "symmetry": "Bu (⊥ b)", "relative_intensity": 6, "raman_active": false, "kinetic_energy": "O 71%, Ti 24%", "motion": "stretches Ti–O"}, {"frequency_cm-1": 438, "symmetry": "Bg", "relative_intensity": null, "raman_active": true, "kinetic_energy": "O 100%", "motion": "stretches Ti–O"}, {"frequency_cm-1": 445, "symmetry": "Bg", "relative_intensity": null, "raman_active": true, "kinetic_energy": "O 97%", "motion": "stretches Ti–O"}, {"frequency_cm-1": 446, "symmetry": "Au (∥ b)", "relative_intensity": 0, "raman_active": false, "kinetic_energy": "O 98%", "motion": "stretches Ti–O"}, {"frequency_cm-1": 448, "symmetry": "Bg", "relative_intensity": null, "raman_active": true, "kinetic_energy": "O 99%", "motion": "stretches Ti–O"}, {"frequency_cm-1": 456, "symmetry": "Bu (⊥ b)", "relative_intensity": 59, "raman_active": false, "kinetic_energy": "O 77%, Ti 21%", "motion": "stretches Ti–O"}, {"frequency_cm-1": 457, "symmetry": "Ag", "relative_intensity": null, "raman_active": true, "kinetic_energy": "Ti 55%, O 43%", "motion": "stretches Ti–O"}, {"frequency_cm-1": 465, "symmetry": "Bu (⊥ b)", "relative_intensity": 3, "raman_active": false, "kinetic_energy": "O 57%, Ti 42%", "motion": "stretches Ti–O"}, {"frequency_cm-1": 471, "symmetry": "Ag", "relative_intensity": null, "raman_active": true, "kinetic_energy": "O 96%", "motion": "stretches Ti–O"}, {"frequency_cm-1": 503, "symmetry": "Au (∥ b)", "relative_intensity": 0, "raman_active": false, "kinetic_energy": "O 99%", "motion": "stretches Ti–O"}, {"frequency_cm-1": 503, "symmetry": "Bg", "relative_intensity": null, "raman_active": true, "kinetic_energy": "O 100%", "motion": "stretches Ti–O"}, {"frequency_cm-1": 503, "symmetry": "Bu (⊥ b)", "relative_intensity": 10, "raman_active": false, "kinetic_energy": "O 68%, Ti 31%", "motion": "stretches Ti–O"}, {"frequency_cm-1": 526, "symmetry": "Bg", "relative_intensity": null, "raman_active": true, "kinetic_energy": "O 94%", "motion": "stretches Nb–O and Ti–O"}, {"frequency_cm-1": 526, "symmetry": "Bu (⊥ b)", "relative_intensity": 2, "raman_active": false, "kinetic_energy": "O 84%", "motion": "stretches Ti–O"}, {"frequency_cm-1": 527, "symmetry": "Au (∥ b)", "relative_intensity": 0, "raman_active": false, "kinetic_energy": "O 92%", "motion": "stretches Nb–O and Ti–O"}, {"frequency_cm-1": 530, "symmetry": "Bu (⊥ b)", "relative_intensity": 59, "raman_active": false, "kinetic_energy": "O 71%, Ti 20%"}, {"frequency_cm-1": 543, "symmetry": "Ag", "relative_intensity": null, "raman_active": true, "kinetic_energy": "O 89%", "motion": "stretches Ti–O"}, {"frequency_cm-1": 559, "symmetry": "Bu (⊥ b)", "relative_intensity": 0, "raman_active": false, "kinetic_energy": "O 79%, Ti 20%"}, {"frequency_cm-1": 567, "symmetry": "Ag", "relative_intensity": null, "raman_active": true, "kinetic_energy": "O 88%", "motion": "stretches Ti–O"}, {"frequency_cm-1": 591, "symmetry": "Ag", "relative_intensity": null, "raman_active": true, "kinetic_energy": "O 91%", "motion": "stretches Nb–O and Ti–O"}, {"frequency_cm-1": 632, "symmetry": "Bu (⊥ b)", "relative_intensity": 0, "raman_active": false, "kinetic_energy": "O 94%", "motion": "stretches Ti–O"}, {"frequency_cm-1": 640, "symmetry": "Ag", "relative_intensity": null, "raman_active": true, "kinetic_energy": "O 94%", "motion": "stretches Ti–O"}, {"frequency_cm-1": 687, "symmetry": "Bg", "relative_intensity": null, "raman_active": true, "kinetic_energy": "O 96%", "motion": "stretches Ti–O"}, {"frequency_cm-1": 689, "symmetry": "Au (∥ b)", "relative_intensity": 0, "raman_active": false, "kinetic_energy": "O 96%", "motion": "stretches Ti–O"}, {"frequency_cm-1": 790, "symmetry": "Bu (⊥ b)", "relative_intensity": 0, "raman_active": false, "kinetic_energy": "O 88%", "motion": "stretches Ti–O"}, {"frequency_cm-1": 797, "symmetry": "Ag", "relative_intensity": null, "raman_active": true, "kinetic_energy": "O 90%", "motion": "stretches Ti–O and Nb–O"}, {"frequency_cm-1": 811, "symmetry": "Ag", "relative_intensity": null, "raman_active": true, "kinetic_energy": "O 100%", "motion": "stretches Ti–O and Nb–O"}]}, "ground_state": {"method": "r²SCAN+U", "program": "dft", "energy_above_hull_meV_per_atom": 6, "magnetic_order": "antiferromagnetic"}, "notes_on_the_results": {"notes": ["The second strongest line, at 236 cm⁻¹, is 81% as strong as the strongest, so a small error could make them change places.", "The Born charges, as means over directions and each element's atoms, are 5.37 for Ti, 8.63 for Nb and −3.09 for O. A line's dipole needn't follow from the mean Born charges, since their principal values run from 1.89 to 7.40 for Ti and from −5.16 to −1.29 for O.", "The lowest vibration at Γ, at 5i cm⁻¹, is too near zero to tell whether the crystal would distort."]}, "run_times": {"this_property": ["r²SCAN+U finite-difference Γ-point phonons with their ground state (48 atoms, 75 k-points, spin-polarised): 3.0 h on 16 vCPUs (AMD EPYC).", "r²SCAN+U single point with Berry-phase polarisation, 73 runs (48 atoms, 100 k-points, spin-polarised): 1.7 to 7.4 min each on 16 vCPUs, summing to 3.3 h.", "HSE06 single point (48 atoms, 18 k-points, spin-polarised): 38 min on 16 vCPUs (AMD EPYC).", "HSE06 DFPT permittivity and Born charges with their ground state (48 atoms, 18 k-points, further k-points of its own for the field's response, spin-polarised): 29 min on 32 vCPUs (AMD EPYC).", "Together these used 126 vCPU-hours."]}}